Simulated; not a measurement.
{"formula": "CrI3", "space_group": "C2/m", "property": "band gap and magnetic moments under pressure", "method": {"name": "r²SCAN+U+rVV10 (U = 1 eV on Cr), from cells of slightly less and more volume with the shape and atoms relaxed, at 0 K", "program": "dft", "known_error": "In our tests of r²SCAN on nine mostly stiff crystals without moments, the gap's dE/d ln V was on average 1.0 eV from the measured one and its dE/dP 7 meV per GPa, though a soft crystal's error per GPa can be many times that, and those tests say nothing of a magnet's slopes."}, "notes": ["Its molecules, chains or layers are only weakly bound to one another, so the modulus, and any slope per GPa, is rough.", "The slopes leave out spin–orbit coupling, which can change them.", "The remaining notes are on the crystal's structure and ground state.", "In our tests on five chlorides and bromides, the gap in r²SCAN with a U was up to 1.5 eV too narrow.", "With spin–orbit coupling a gap in r²SCAN+U+rVV10 is usually too narrow, so it needn't be nearer the real one than the gap without.", "r²SCAN+U+rVV10 can choose the wrong magnetic order, or give one to a crystal that really has none."], "caution": "Some of these results are doubtful; see the notes after them.", "values": {"gap_slope_with_pressure_meV_per_GPa": -86.0, "gap_slope_with_log_volume_eV": 1.42, "least_direct_gap_slope_with_log_volume_eV": null, "log_moment_slope_with_log_volume": 0.2, "hydrostatic_bulk_modulus_GPa": 16.5}, "structure": {"cell": {"a": 6.915, "b": 11.972, "c": 7.027, "beta": 108.31}, "sites": [["Cr", "4g", 0, 0.1666, 0], ["I", "4i", 0.2229, 0, 0.2378], ["I", "8j", 0.2498, 0.1756, 0.7657]], "relaxed_in": "r²SCAN+U+rVV10 (U = 1 eV on Cr)", "starting_structure": "a calculated one from the Open Quantum Materials Database"}, "ground_state": {"method": "r²SCAN+U+rVV10", "program": "dft", "energy_above_hull_meV_per_atom": 0, "band_gap_eV": 1.07, "band_gap_with_spin_orbit_eV": 0.8, "magnetic_order": "ferromagnetic", "kind_of_order_is_decided_in_this_method": false}, "notes_on_the_results": {"notes": ["With 2% less and more volume (steps of 0.02 in ln V), and the shape and atoms relaxed, in the same magnetic order, the pressure changes by +0.36 and −0.30 GPa, which is a bulk modulus of 16.5 GPa. Each 1% of volume changes a by 0.22%, b by 0.22% and c by 0.51%, and the angles too.", "The r²SCAN+U+rVV10 gap changes by −28 meV when squeezed and by +28 meV when stretched, so dE/d ln V is 1.42 eV and dE/dP is −86.0 meV per GPa.", "The least direct gap changes by −53 meV when squeezed and by +39 meV when stretched. Those make no single slope. The squeezed side alone gives a dE/d ln V of 2.67 eV and the stretched side 1.94, and neither counts as a result.", "The integral of the spin density's size, which is 1.00 μB per atom, changes by −0.41% when squeezed and by +0.39% when stretched, so d ln m/d ln V is 0.20. The net moment doesn't change.", "The remaining notes are on the crystal's structure and ground state.", "The magnetic order is undecided, since the lowest states are too close to rank with confidence.", "The gap depends on the order: in r²SCAN+U+rVV10 and on the same k-points, another state, with opposed spins and no net moment, has a gap that is 0.21 eV wider."]}, "run_times": {"this_property": ["r²SCAN+U+rVV10 relaxation in a fixed cell, 7 runs (8 atoms, 160 k-points, spin-polarised): from 15 s (1 step) to 67 s (3 steps) on 16 vCPUs, summing to 3.5 min.", "r²SCAN+U+rVV10 single point with band energies, 3 runs (8 atoms, 160 k-points, bands at 58 k-points, spin-polarised): 17 to 20 s each on 16 vCPUs (AMD EPYC), summing to 55 s.", "Together these used 70 vCPU-minutes."]}}